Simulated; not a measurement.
{"formula": "LaCuSb2", "space_group": "P4/nmm", "property": "electron–phonon coupling and superconductivity", "method": {"name": "Harmonic phonons and their coupling to the electrons by linear response in PBEsol, with spin–orbit coupling, and then the isotropic Eliashberg equations, with an assumed μ* of 0.13, the conventional value (arXiv:cond-mat/9604124), which we take at the phonons' root mean square energy", "program": "dft", "known_error": "In our tests on 11 heavy superconductors it gave 0.4 to 3.4 times the measured transition temperatures, and typically 0.8 times."}, "notes": ["The mesh of phonons stands for a supercell 12 Å wide. The electrons' smearing of 0.4 eV, with which the phonons were calculated, can hide a weak charge-density wave. For the sums over the Fermi surface, the phonons and their coupling were interpolated onto a much denser mesh.", "The anisotropic transition temperature is from equations that let the gap vary over the Fermi surface, and follow the density of states away from the Fermi level.", "With an eighth of the points on the mesh for the Fermi surface, λ comes out within 1%. The full mesh's density of states is within 3% of the converged one. The phonons' own mesh wasn't refined. At q = (0, 0, 0.5), q = (0.5, 0, 0.5) and q = (0.5, 0.5, 0.5) in the reciprocal axes of the cell that is given, where a distortion would double the primitive cell, the phonons are merely interpolated, so an instability there could be missed.", "A transition temperature of zero means that none was found down to 0.1 K.", "It's in PBEsol since we don't run r²SCAN's linear response with spin–orbit coupling."], "caution": "Some of these results are doubtful; see the notes after them.", "structure": {"origin_choice": 2, "cell": {"a": 4.361, "c": 10.405}, "sites": [["La", "2c", 0.25, 0.25, 0.2496], ["Cu", "2a", 0.75, 0.25, 0], ["Sb", "2b", 0.75, 0.25, 0.5], ["Sb", "2c", 0.25, 0.25, 0.8554]], "relaxed_in": "r²SCAN+rVV10", "starting_structure": "a calculated one from the Materials Project"}, "values": {"electron_phonon_coupling_lambda": 0.37, "lambda_by_the_element_that_moves": {"La": 0.1, "Cu": 0.08, "Sb": 0.2}, "three_lowest_branches_share_of_lambda_percent": 32, "most_strongly_coupled_share_of_the_zone_that_gives_half_of_lambda_percent": 39, "superconducting_temperature_K": 0.0, "superconducting_temperature_at_other_mu_star_K": {"0.10": 0.25, "0.16": 0}, "superconducting_temperature_anisotropic_K": 0.17, "sommerfeld_coefficient_with_phonon_enhancement_mJ_per_K2_per_mol_of_formula_units": 4.0, "states_of_both_spins_at_fermi_level_per_eV_per_atom": 0.31, "plasma_energy_eV": 4.5, "root_mean_square_fermi_speed_1e6_m_per_s": 0.77, "coupling_weighted_logarithmic_mean_phonon_energy_meV": 9.6, "coupling_weighted_root_mean_square_phonon_energy_meV": 12, "lambda_times_mean_square_phonon_energy_meV2": 54, "phonon_energy_below_which_half_of_lambda_lies_meV": 12, "highest_phonon_energy_meV": 22}, "measured": ["The measured superconducting critical temperature is 1 K, by resistivity, magnetisation and heat capacity, on a single crystal (Akiba and Kobayashi, arXiv:2305.15619, 2023).", "The measured Sommerfeld coefficient is 4.65 mJ/K² per mole of formula units, by relaxation calorimetry, on a single crystal (Akiba and Kobayashi, arXiv:2305.15619, 2023).", "A measured coefficient includes the enhancement of the electrons' mass by phonons and by spin fluctuations.", "Measured: Sommerfeld coefficient 1.16 mJ/(K² mol of atoms) (by relaxation calorimetry, on a single crystal)."], "ground_state": {"method": "r²SCAN+rVV10", "program": "dft", "energy_above_hull_meV_per_atom": 0, "magnetic_order": "none"}, "notes_on_the_results": {"notes": ["The values aren't for the structure given, but for the one to which it relaxes again in PBEsol without dispersion forces or spin–orbit coupling, where its volume is 3.0% smaller."]}, "run_times": {"this_property": ["PBEsol single point, 2 runs (8 atoms): 6 s (64 k-points) and 13 s (486 k-points) on 4 vCPUs (AMD EPYC).", "PBEsol relaxation (8 atoms, 196 k-points, 6 steps): 12 s on 4 vCPUs (AMD EPYC).", "PBEsol relaxation (8 atoms, 486 k-points, 5 steps): 9 s on 16 vCPUs (AMD EPYC).", "PBEsol+SOC DFPT electron–phonon coupling with its ground state, Boltzmann resistivity and Eliashberg equations (8 atoms, 216 k-points, 8-point q-mesh, 4,096-point fine k- and q-mesh): 68 min on 60 vCPUs (AMD EPYC).", "Together these used 68 vCPU-hours."]}}